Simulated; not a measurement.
{"formula": "NH4K5Zn4Sn5S17", "space_group": "I-4m2", "property": "lattice thermal conductivity", "of": {"temperature_K": 600}, "method": {"name": "the phonons' Boltzmann equation by relaxation times, with three-phonon and isotope scattering, and wave-like tunnelling between branches, on forces from r²SCAN+rVV10", "program": "The DFT code and phono3py 4.13, with our own scripts for the force constants", "known_error": "In our tests near 300 K, some in PBEsol, crystals that were too anharmonic for this method or had imaginary modes came out at 0.3 to 4 times the measured value."}, "notes": ["Hydrogen's zero-point motion is large, and its effect on the force constants is left out.", "The values leave out spin–orbit coupling.", "The remaining notes are on the crystal's structure and ground state.", "The gap in r²SCAN+rVV10 is typically 20 to 30% too narrow, by our tests."], "caution": "Some of these results are doubtful; see the notes after them.", "values": {"conductivity_W_per_m_K": null}, "structure": {"cell": {"a": 13.813, "c": 9.343}, "sites": [["K", "2a", 0, 0, 0], ["K", "8g", 0.2636, 0.2636, 0], ["Zn", "8i", 0.1386, 0, 0.3583], ["Sn", "2c", 0, 0.5, 0.25], ["Sn", "8i", 0.224, 0, 0.7285], ["N", "2d", 0, 0.5, 0.75], ["H", "8i", 0.44, 0, 0.1855], ["S", "2b", 0, 0, 0.5], ["S", "8i", 0.2825, 0, 0.4886], ["S", "8i", 0.3585, 0, 0.9022], ["S", "16j", 0.1363, 0.1428, 0.7872]], "relaxed_in": "r²SCAN+rVV10", "starting_structure": "a measured one from the Crystallography Open Database"}, "ground_state": {"method": "r²SCAN+rVV10", "program": "dft", "energy_above_hull_meV_per_atom": 17, "magnetic_order": "none"}, "notes_on_the_results": {"notes": ["The conductivity isn't settled, since the fitted force constants give imaginary phonons, among them one of 60i cm⁻¹ at Γ, moving the atoms mostly perpendicular to c, with 83% of its kinetic energy on H, so the crystal is probably unstable at 0 K in this method.", "With the imaginary modes simply left out, phono3py gives 41 W/(m K) at 600 K, as a mean over directions, with principal values from 39 to 45. That is by relaxation times and tunnelling, and without four-phonon scattering. It may be far off, and counts as no value. In our test in DFT, five real crystals with modes of up to 110i cm⁻¹ came out at 0.3 to 1.9 times their measured conductivities.", "Its harmonic spectrum, by frozen waves, leaves it unsettled whether any mode is imaginary. The lowest came out at 67i cm⁻¹ at Γ."]}, "run_times": {"this_property": ["Drawing of randomly displaced supercells: 2 s on 4 vCPUs (AMD EPYC).", "r²SCAN+rVV10 single point, 44 runs: from 12 s (108 atoms, 2 k-points) to 2.1 min (180 atoms, 2×2×2 k-mesh) on 16 vCPUs (AMD EPYC), summing to 23 min.", "r²SCAN DFPT permittivity and Born charges with their ground state (36 atoms, 3×3×3 k-mesh, further k-points of its own for the field's response): 47 s on 16 vCPUs (AMD EPYC).", "phono3py, harmonic phonons, after a fit of force constants to given forces (36 atoms, 90 q-points): 2.2 min on 16 vCPUs (AMD EPYC).", "phono3py, phonon Boltzmann transport by relaxation times with three-phonon scattering, after a fit of force constants to given forces (36 atoms, 90 q-points): 3.0 min on 16 vCPUs (AMD EPYC).", "Together these used 7.8 vCPU-hours."]}}